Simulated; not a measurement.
{"formula": "Ni0.5Co0.5TiO3", "space_group": "R-3", "property": "random alloy", "of": {"alloy": "Ni1-xCoxTiO3", "x": 0.5}, "method": {"name": "r²SCAN+U (U = 2.3 eV on Co, 2.4 eV on Ni and 1.4 eV on Ti) on a special quasirandom cell of 80 atoms, at 0 K and without the entropy of mixing; the gap is HSE06's without spin–orbit coupling, from that cell's highest filled level to its lowest empty one", "program": "The DFT code, and icet 4.0 for the arrangement", "known_error": "In our tests on 44 magnetic insulators of 3d metals, HSE06 missed the measured gap, mostly an edge of absorption, by 0.7 eV on average, and was usually too wide."}, "notes": ["The gap is that of one small arrangement, whose outermost levels may lie on a few atoms, so it can differ in a larger cell.", "r²SCAN+U can choose the wrong magnetic order for an end member, or give one to a crystal that really has none.", "The distances are means over each shared site's 6 nearest atoms.", "The formation energy is relative to Co's fitted energy, Ni's fitted energy, Ti's fitted energy and O₂'s fitted energy."], "values": {"band_gap_eV": 3.68, "mixing_energy_meV_per_atom": 1.0, "interaction_parameter_eV_per_shared_site": 0.021, "formation_energy_eV_per_atom": -2.494, "net_spin_moment_μB_per_atom": 0.0, "mean_sizes_of_spin_moments_in_atomic_spheres_μB": {"Co": 2.58, "Ni": 1.69, "O": 0.05}, "density_g_per_cm3": 5.02, "volume_Å3_per_atom": 10.24, "volume_above_vegards_law_percent": 0.0, "mean_nearest_neighbour_distances_Å": {"Ni–O": 2.08, "Co–O": 2.11}}, "structure": {"cell": {"a": 5.062, "c": 13.84}, "sites": [[{"Ni": 0.5, "Co": 0.5}, "6c", 0, 0, 0.1464], ["Ti", "6c", 0, 0, 0.3553], ["O", "18f", 0.018, 0.7034, 0.2537]], "relaxed_in": "r²SCAN+U", "starting_structure": "one between the relaxed NiTiO3 and CoTiO3, both begun in the structure of NiTiO3, which is a measured one from the Crystallography Open Database"}, "ground_state": {"method": "r²SCAN+U", "program": "dft", "energy_above_hull_meV_per_atom": 1}, "notes_on_the_results": {"notes": ["The cell's spins were started in the antiferromagnetic order that was found for CoTiO3, with its ions' orbitals filled as in the end members. No other start was tried, so a lower state may exist, and a real alloy's spins may be disordered. The mixing energy is taken from each end member's own lowest state, which for NiTiO3 is antiferromagnetic.", "The structure is the supercell's average, in NiTiO3's symmetry, and the atoms lie up to 0.04 Å from its sites. A learned potential took the relaxation's first steps, and DFT finished it."]}, "run_times": {"this_property": ["r²SCAN+U single point, 8 runs: from 5 s (10 atoms, 98 k-points, spin-polarised) to 11 s (20 atoms, 49 k-points, spin-polarised, light settings) on 4 vCPUs, summing to 67 s.", "r²SCAN+U single point, 7 runs (spin-polarised): from 6 s (20 atoms, 64 k-points, light settings) to 9 s (10 atoms, 8×8×8 k-mesh) on 16 vCPUs, summing to 54 s.", "r²SCAN+U relaxation (10 atoms, 98 k-points, spin-polarised, 7 steps): 17 s on 4 vCPUs (Intel Xeon Platinum 8488C).", "r²SCAN+U single point with band energies (20 atoms, 256 k-points, bands at 46 k-points, spin-polarised): 12 s on 16 vCPUs (AMD EPYC).", "r²SCAN+U single point with band energies, 2 runs (20 atoms, 256 k-points, spin-polarised): 3 s (bands at 31 k-points) and 3 s (bands at 30 k-points) on one H100 GPU.", "The learned potential PET-OMat, first guess at the structure, which DFT may not use (10 atoms): 10 s on 4 vCPUs (AMD EPYC).", "r²SCAN+U single point, 12 runs: from 6 s (10 atoms, 98 k-points, light settings) to 12 s (20 atoms, 32 k-points, spin-polarised, light settings) on 4 vCPUs (AMD EPYC), summing to 1.8 min.", "r²SCAN+U single point, 8 runs (spin-polarised): from 8 s (20 atoms, 54 k-points, light settings) to 4.4 min (80 atoms, 48 k-points) on 16 vCPUs (AMD EPYC), summing to 5.6 min.", "r²SCAN+U search for the lowest filling of the orbitals, 2 runs (spin-polarised, light settings): 10 s (20 atoms, 16 k-points) and 26 s (10 atoms, 3×3×3 k-mesh) on 4 vCPUs (AMD EPYC).", "r²SCAN+U relaxation, 2 runs (spin-polarised): 9 s (10 atoms, 98 k-points, 6 steps) and 4.9 min (80 atoms, 3×3×3 k-mesh, 5 steps) on 16 vCPUs (AMD EPYC).", "r²SCAN+U single point with band energies, 4 runs (spin-polarised): from 14 s (20 atoms, 256 k-points, bands at 14 k-points) to 9.8 min (80 atoms, 48 k-points, bands at 36 k-points) on 16 vCPUs, summing to 17 min.", "The learned potential PET-OMat, relaxations of the shaken end members, with the choice of their supercell (80 atoms): 33 s on 4 vCPUs (AMD EPYC).", "icet and the learned potential PET-OMat, search for a special quasirandom structure, and its relaxation to start DFT from (80 atoms): 27 s on 4 vCPUs (AMD EPYC).", "HSE06 single point with band energies (80 atoms, 8 k-points, bands at 3 k-points, spin-polarised): 6.1 min on 32 vCPUs (AMD EPYC).", "Together these used 11 vCPU-hours and 6 s of an H100.", "Its runs, timed or not, include those on its pure end members."]}}